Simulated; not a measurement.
{"formula": "SrAg2SiS4", "space_group": "I222", "property": "point defect", "of": {"defect": "S vacancy"}, "method": {"name": "HSE06 supercell at one k-point, with the atoms held where r²SCAN left them after a search in PBEsol, and corrected for its size", "program": "VASP 6.6.1, with our DFT code for the band gap and the permittivities, and pydefect 0.10.1 for the correction", "known_error": "Seven anion vacancies' levels were 0.5 eV from measured ones on average."}, "notes": ["Charges from +2 to 0 were calculated, in a supercell of 48 atoms whose images lie 10.2 Å apart. There, at one mean-value k-point, away from Γ, VASP relaxed six defect structures with PBEsol, and then, with r²SCAN, the best at each charge that the defect held. A relaxation stops, often at its first step in the second functional, once it is predicted to gain under 4 meV more in the first or 8 meV in the second, and that gain is counted. One that runs out of steps may have up to 50 meV left. The size correction (after Kumagai and Oba) uses a static permittivity of 10.4 to 14.7 by axis.", "VASP then ran HSE06 on one of the defect's structures and on the perfect cell, with the atoms held. Those are the states that were stable in r²SCAN or might become so, and the hybrid hasn't tested any other charge. The valence-band top is the perfect cell's highest level, moved by r²SCAN's step from its k-point to the true top, and the gap of 1.7 eV is HSE06's by our DFT code.", "Only the nearest neighbours are listed, so longer bonds may be left out.", "The remaining notes are on the crystal's structure and ground state.", "r²SCAN puts Cu's and Ag's filled d levels too high, so such a compound's gap is typically 0.6 to 1.1 eV too narrow, and can close."], "caution": "Some of these results are doubtful; see the notes after them.", "structure": {"cell": {"a": 6.747, "b": 6.841, "c": 7.626}, "sites": [["Ag", "4i", 0, 0, 0.2966], ["Sr", "2b", 0.5, 0, 0], ["Si", "2d", 0, 0.5, 0], ["S", "8k", 0.1827, 0.3164, 0.8422]], "relaxed_in": "r²SCAN", "starting_structure": "a calculated one, made by putting other elements into a structure from the Materials Project or the Crystallography Open Database and relaxing it with the learned potential PET-OMat"}, "values": {"host_band_gap_eV": 1.71, "stable_charges": [0], "further_charges_may_be_stable": true, "transition_levels": []}, "ground_state": {"method": "r²SCAN", "program": "our DFT code", "energy_above_hull_meV_per_atom": 0, "magnetic_order": "none"}, "notes_on_the_results": {"notes": ["The defect is neutral at every Fermi level, with no level found in the gap. No positive state was found to be stable in the gap. No negative state was found to be stable in the gap.", "Counting from the valence-band top, the study from r²SCAN's energies, in the same gap, has no level in the gap.", "At a charge of 0, one Ag atom nearby moves 1.6 Å towards the site, and then has 1 Si at 2.45 Å, 1 S at 2.54 Å, 2 Ag at 3.24 to 3.27 Å and 2 Sr at 3.41 to 3.44 Å.", "No run was made at a negative charge, since the search stops where PBEsol shows no level of the defect's own for more electrons, so such a state isn't ruled out."]}, "run_times": {"this_property": ["Our DFT code, r²SCAN single point (8 atoms, 4×4×4 k-mesh): 5 s on 4 vCPUs (AMD EPYC).", "Our DFT code, HSE06 single point (8 atoms, 96 k-points): 4.3 min on 16 vCPUs (AMD EPYC).", "Our DFT code, r²SCAN single point with band energies (8 atoms, 108 k-points, bands at 4 k-points): 11 s on 4 vCPUs (AMD EPYC).", "Our DFT code, r²SCAN DFPT Γ-point phonons, permittivity and Born charges with their ground state (8 atoms, 96 k-points, further k-points of its own for the field's response): 96 s on 4 vCPUs (Intel Xeon Platinum 8488C).", "pydefect, finite-size charge corrections, 3 runs: 2 to 3 s each on 4 vCPUs (AMD EPYC), summing to 7 s.", "Its runs, timed or not, include those on the perfect crystal, and the semilocal search for the defect's structures."]}}